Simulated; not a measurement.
{"formula": "Ca3Rh8B6", "space_group": "Fmmm", "property": "Seebeck coefficient against doping and temperature", "of": {"carriers": "holes"}, "method": {"name": "Boltzmann equation at a constant relaxation time, on r²SCAN's bands with spin–orbit coupling", "program": "The DFT code and BoltzTraP2 26.3.1", "known_error": "In our tests on six undoped semimetals at 300 K, it had the wrong sign in four, and missed the measured coefficients by 9 to 177 μV/K. In later tests with the DFT code on ScAs and WSi₂, whose bands overlap by over 1 eV, it had the right signs, and missed their small coefficients by up to 7 μV/K. Our only test on a doped crystal whose bands overlap by over 0.1 eV in r²SCAN was Cu₃SbSe₄, which is really a semiconductor, and there it missed measured coefficients by up to 340 μV/K. Our checks add no k-points between the lines that a note describes, so a value can occasionally be off by several times what they show, above all where many bands cross near an edge, as in a supercell."}, "notes": ["Each mass is that of one parabolic band with as many holes and the same conductivity or Seebeck coefficient. Those are of the holes alone, and count the undoped crystal's own among them.", "The values without an axis are for grains of all orientations side by side.", "While one sign of carrier conducts, the coefficient depends on how the relaxation time changes with energy, and not on its length. The second set of values has scattering in proportion to the density of states, which in doped crystals missed measurements by more, nearly always falling short, and sometimes had the wrong sign. Among undoped semimetals it had the measured sign in CoSi, NbP, NbAs, TaAs and ScAs, but on r²SCAN's bands not in Fe₂VAl.", "Doping only moves the Fermi level in the static crystal's bands, which is crude at 10²¹ per cm³. Phonon drag and polarons are left out, and whether the crystal can be so doped or so heated isn't calculated."], "caution": "Some of these results are doubtful; see the notes after them.", "values": {"net_doping_per_cm3": [1e+18, 1e+19, 1e+20, 1e+21], "seebeck_coefficient_microvolt_per_K": {"300 K": [0, 0, 0, -1], "600 K": [-1, -1, -1, -3], "900 K": [-1, -1, -1, -4]}, "seebeck_coefficient_with_scattering_by_density_of_states_microvolt_per_K": {"300 K": [-11, -11, -10, -11], "600 K": [-19, -19, -19, -20], "900 K": [-21, -21, -22, -24]}, "seebeck_coefficient_by_axis_microvolt_per_K": {"a": {"300 K": [-3, -3, -3, -3], "600 K": [-5, -5, -5, -6], "900 K": [-5, -5, -5, -8]}, "b": {"300 K": [-3, -4, -4, -9], "600 K": [-10, -11, -11, -17], "900 K": [-14, -14, -14, -19]}, "c": {"300 K": [7, 7, 7, 8], "600 K": [12, 12, 12, 11], "900 K": [16, 16, 16, 12]}}, "conductivity_over_relaxation_time_1e18_per_ohm_m_s": {"300 K": [220, 220, 220, 220], "600 K": [220, 220, 220, 210], "900 K": [210, 210, 210, 210]}, "conductivity_over_relaxation_time_by_axis_1e18_per_ohm_m_s": {"a": {"300 K": [250, 250, 250, 250], "600 K": [250, 250, 250, 240], "900 K": [250, 250, 250, 240]}, "b": {"300 K": [190, 190, 190, 180], "600 K": [180, 180, 180, 180], "900 K": [180, 180, 180, 170]}, "c": {"300 K": [210, 210, 210, 220], "600 K": [210, 210, 210, 220], "900 K": [210, 210, 210, 220]}}, "undoped_seebeck_coefficient_microvolt_per_K": {"300 K": 0, "600 K": -1, "900 K": -1}, "undoped_seebeck_coefficient_with_scattering_by_density_of_states_microvolt_per_K": {"300 K": -11, "600 K": -19, "900 K": -21}, "undoped_seebeck_coefficient_by_axis_microvolt_per_K": {"a": {"300 K": -3, "600 K": -5, "900 K": -5}, "b": {"300 K": -3, "600 K": -10, "900 K": -14}, "c": {"300 K": 7, "600 K": 12, "900 K": 16}}, "undoped_conductivity_over_relaxation_time_1e18_per_ohm_m_s": {"300 K": 220, "600 K": 220, "900 K": 210}, "undoped_conductivity_over_relaxation_time_by_axis_1e18_per_ohm_m_s": {"a": {"300 K": 250, "600 K": 250, "900 K": 250}, "b": {"300 K": 190, "600 K": 190, "900 K": 180}, "c": {"300 K": 210, "600 K": 210, "900 K": 210}}, "undoped_carriers_of_each_sign_per_cm3": {"300 K": 2e+21, "600 K": 2.1e+21, "900 K": 2.3e+21}, "fermi_level_below_the_valence_band_top_eV": {"300 K": [0.5, 0.5, 0.51, 0.55], "600 K": [0.5, 0.5, 0.5, 0.54], "900 K": [0.49, 0.49, 0.5, 0.54]}, "conductivity_mass_in_electron_masses": {"300 K": [0.49, 0.49, 0.5, 0.56], "600 K": [0.52, 0.52, 0.52, 0.59], "900 K": [0.56, 0.57, 0.57, 0.64]}, "seebeck_mass_in_electron_masses": {"300 K": [1.1, 1.1, 1.1, 1.1], "600 K": [1.0, 1.0, 1.0, 0.99], "900 K": [0.95, 0.95, 0.95, 0.92]}, "highest_power_factor_over_relaxation_time_1e10_W_per_m_K2_s": {"300 K": null}, "doping_at_that_power_factor_per_cm3": {"300 K": null}, "seebeck_coefficient_at_that_power_factor_microvolt_per_K": {"300 K": null}, "overlap_of_these_bands_eV": 0.84}, "structure": {"cell": {"a": 5.499, "b": 9.725, "c": 17.01}, "sites": [["Ca", "4a", 0, 0, 0], ["Ca", "8i", 0, 0, 0.1821], ["Rh", "8f", 0.25, 0.25, 0.25], ["Rh", "8i", 0, 0, 0.4136], ["Rh", "16j", 0.25, 0.25, 0.0848], ["B", "8h", 0, 0.3335, 0], ["B", "16m", 0, 0.16, 0.3288]], "relaxed_in": "r²SCAN", "starting_structure": "a measured one from the Crystallography Open Database"}, "ground_state": {"method": "r²SCAN", "program": "dft", "energy_above_hull_meV_per_atom": 0, "magnetic_order": "none"}, "notes_on_the_results": {"notes": ["The undoped crystal's own electrons and holes change the coefficient by 10 μV/K or more up to 10²¹ per cm³ at 300 K, up to 10²¹ at 600 K and up to 10²¹ at 900 K, and the second set's often at heavier doping and lower temperature too. Those values, of which some even have their sign reversed, hang on the overlap, and on giving electrons and holes the same relaxation time. r²SCAN can close a real gap.", "The bands have an overlap of 0.84 eV, against an overlap of 0.82 eV without spin–orbit coupling. A narrow gap or an overlap can change much with the method, and these results with it.", "Within 0.3 eV of their top, the valence bands have maxima at a point near k = (0, 0.02, 0.33) (2 valleys), at a point near k = (0, 0.9, 0.6) (4 valleys, 0.04 eV lower), at the zone-boundary point k = (0, 1, 0) (one valley, 0.06 eV lower) and at Γ (one valley, 0.16 eV lower). Here k is in the reciprocal axes of the conventional cell. Valleys with a barrier of under 15 meV between them count as one. Where two bands cross, the interpolation can make the crossing look like a valley.", "The sums count the calculated bands' states within 1.2 eV of the band edges, with BoltzTraP2's limit on the Fermi function's argument (fd._FD_XMAX) set to 60. For the second set, our script finds the mean squared velocity at each energy in bins of 0.005 meV, on up to eight randomly shifted k-meshes.", "BoltzTraP2 interpolated the bands from 2,236 k-points that symmetry leaves distinct, and misses further points in and around the overlap by about 5 meV. The crystal's lattice planes lie up to 8.5 Å apart, so each k-point near a band edge was put on a line of 16 across the zone, at right angles to those planes. As a check, the sums were repeated with lines of half as many, and with a Fourier series that is smoother from one line to the next, and on a coarser mesh of the interpolated bands, each time with other random shifts. That changes the given tables of Seebeck coefficients and conductivities by 2% or less, with a coefficient's size taken as at least 86 μV/K and at most 500. Any that it changes by over 5%, or doesn't give, is null, as is an axis's coefficient wherever its conductivity is. So is any mass or power factor that rests on one, or itself changes by over 10%, or whose best doping isn't settled.", "If the real crystal has a gap, even HSE06 may leave it too narrow or closed, since the structure was relaxed without one, which can move the bonds that set it.", "The undoped values hang on the overlap, and the coefficient above all on the assumption that electrons and holes have the same relaxation time.", "The highest power factor is sought among the dopings of 10¹⁷ to 10²¹ per cm³ that give the coefficient the carriers' own sign, and leave the Fermi level within 0.5 eV of the overlap. At 600 and 900 K there is no such doping."]}, "run_times": {"this_property": ["r²SCAN+SOC single point with band energies, 15 runs (17 atoms, 240 k-points): from 44 s (bands at 44 k-points) to 5.2 min (bands at 184 k-points) on 16 vCPUs, summing to 31 min.", "BoltzTraP2, band interpolation and Boltzmann transport, 4 runs (17 atoms, 21 bands): from 76 s to 2.7 min (both of those: 2,236 irreducible k-points) on 4 vCPUs (AMD EPYC), summing to 8.0 min.", "BoltzTraP2, band interpolation and search for valleys (17 atoms, 21 bands, 770 irreducible k-points): 20 s on 4 vCPUs (Intel Xeon).", "Together these used 8.9 vCPU-hours."]}}